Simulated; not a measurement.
{"formula": "BiCrTiO6", "space_group": "P4_2nm", "property": "Bader charges", "method": {"name": "r²SCAN+U (U = 1 eV on Cr and 1.4 eV on Ti), with Bader's analysis of the density", "program": "our DFT code", "known_error": "In our tests on over 100 crystals, our DFT code's and VASP's mean charges of an element differed by 0.01 e in the median, and by about 0.3 e at most, in perchlorates, where our DFT code's match a calculation with all the electrons."}, "notes": ["A Bader charge is not an oxidation state: in a salt it's usually smaller, and in an alloy it also counts how the atoms share the space.", "Our own script averages the atoms' charges, and gives any maximum of the density on a bond between two like atoms of a non-metal or metalloid to those atoms.", "The values leave out spin–orbit coupling.", "The remaining notes are on the crystal's structure and ground state.", "In our tests on oxides, the gap in r²SCAN with a U missed measured ones by 0.5 eV on average, and was about as often too wide as too narrow.", "r²SCAN+U can choose the wrong magnetic order, or give one to a crystal that really has none."], "structure": {"cell": {"a": 4.688, "c": 9.299}, "sites": [["Bi", "2a", 0, 0, 0], ["Cr", "2a", 0, 0, 0.3331], ["Ti", "2a", 0, 0, 0.6646], ["O", "4c", 0.1829, 0.1829, 0.5024], ["O", "4c", 0.1995, 0.1995, 0.8241], ["O", "4c", 0.2002, 0.2002, 0.1754]], "relaxed_in": "r²SCAN+U (U = 1 eV on Cr and 1.4 eV on Ti)", "starting_structure": "a calculated one from the Alexandria database"}, "values": {"mean_charges_e": {"Bi": 2.64, "Cr": 1.95, "Ti": 2.43, "O": -1.17}, "mean_basin_volumes_Å3": {"Bi": 12.5, "Cr": 7.7, "Ti": 6.9, "O": 12.5}}, "ground_state": {"method": "r²SCAN+U", "program": "our DFT code", "energy_above_hull_meV_per_atom": 96, "magnetic_order": "antiferromagnetic"}, "run_times": {"this_property": ["Our DFT code, r²SCAN+U single point with Bader charges (18 atoms, 192 k-points, spin-polarised): 34 s on 16 vCPUs (AMD EPYC)."]}}